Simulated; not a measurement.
{"material": "VNi₂Ga on GaN(0001)", "family": "contacts to nitride semiconductors", "design": {"semiconductor": "GaN", "face": "(0001)", "contact": "VNi2Ga"}, "name": "VNi₂Ga on GaN(0001)", "semiconductor": "GaN", "semiconductor_face": "(0001)", "contact": "VNi2Ga", "contact_structure": "relaxed from COD 1522462", "contact_space_group": "Fm-3m", "spin": "none, so any magnetic order is left out", "terminating_element": null, "segregated_element": null, "method": "Periodic cells of alternating semiconductor and contact, each with two interfaces and its own orientation of the contact, which takes the strain. The learned potential PET-MAD chose each cell's endings and arrangement. Our DFT code then relaxed all but the semiconductor's middle in r²SCAN (PAW, 480 eV). A barrier joins r²SCAN's Fermi level to the bulk's HSE06 band edges through the electrostatic potential in that middle, with spin–orbit coupling in the valence edge. It is the named face's, and the interface energy is the mean of that face's and the opposite one's. The interface energy is against the bulk semiconductor and the strained contact, whose strain energy is the learned potential's, at the chemical potentials given, which are in the middle of any range that is left free, and against the pure element for any added atoms. That with no reservoir has each cell at the potentials that favour it least, of those that the two crystals allow. A relaxation has settled once its forces are under 0.12 eV/Å and the next step promises under 0.03 eV, or once they are under 0.35 eV/Å and two steps have gained under 0.03 eV.", "check_against_measurements": {"summary": "This method failed its comparison with measurements on such contacts. Against published electron barriers of 13 contacts on GaN and AlN, it was 1.16 eV off (root mean square), though studies of n-type and p-type layers differ by more than that among themselves. Within one study, the difference between two contacts was 1.00 eV off, which is worse than the 0.42 eV of predicting none. AlGaN₂, BN, most compounds and interface energies are unchecked. That comparison came before the search was made to favour stoichiometric faces, and a rerun of most of its cases was still worse than predicting none. The calculated gaps of GaN and AlN are 3.15 and 5.61 eV, against a measured 3.43 (Liu et al., MRS Proceedings) and 6.02 (Physical Review B 82, 075208, 2010). So these values are this method's, and aren't known to be a real contact's.", "properties": {}}, "notes": ["with one cell, the barrier is that of the arrangement found, and another search could give a different one", "on this polar face the barrier is rough, as the potential's slope in the semiconductor's middle is followed in a straight line to the face", "every interface is clean and at 0 K; the search lets the outer 3 to 4 Å of each crystal mix, which for a reactive metal can take up most or all of the contact, as that may be only 11 Å thick", "the search is short and can miss the lowest arrangement, and the barriers have no image lowering or band bending", "the k-mesh is shifted to leave out the zone's centre, so states at a band's very edge aren't sampled; a negative barrier means that the Fermi level lies in the band, and its size is rough", "VASP supplied the band edges' small steps from the k-mesh to the true extrema, and the spin–orbit shift", "in choosing the cells, any more or less N than a stoichiometric face has was priced at whichever end of the semiconductor's range of chemical potentials favours it least", "the search could add or remove outer atoms, so the element that meets the contact needn't be the one that usually ends this face"], "electron_barrier_eV": 1.31, "hole_barrier_eV": 1.84, "hse06_band_gap_eV": 3.15, "interface_energy_J_per_m2": 1.61, "interface_energy_with_no_reservoir_J_per_m2": 1.74, "values_are": "means over the cells", "cells_without_a_result": 0, "barrier_standard_error_eV": 0.27, "barrier_standard_error_is": "from the 0.27 eV by which such a contact's cells usually scatter", "chemical_potentials_against_the_elements_eV": {"Ga": -0.41, "N": -0.9, "V": -0.41, "Ni": -0.2}, "cells": [{"contact_face": "(110)", "contact_strains_percent": [4.7, -3.8], "area_angstrom2": 70.4, "formula": "Ga93N72Ni40V19", "electron_barrier_eV": 1.31, "hole_barrier_eV": 1.84, "interface_energy_J_per_m2": 1.61, "rough_electron_barrier_at_the_opposite_face_eV": 1.2, "k_mesh": [6, 2, 1], "largest_force_eV_per_angstrom": 0.096, "relaxation_settled": true, "thickest_mixed_layer_angstrom": 0.0, "contact_atoms": 80, "contact_atoms_over_3.6_angstrom_from_the_semiconductors": 60, "structure_from_the_learned_potential": {"lattice_angstrom": [[0.0, 5.523, 0.0], [-12.754, 0.0, 0.0], [2.765, 1.202, 37.814]], "species": ["Ni", "Ni", "V", "V", "Ga", "Ga", "Ni", "Ga", "Ni", "Ni", "V", "Ni", "Ni", "Ni", "Ga", "Ga", "Ga", "Ni", "V", "Ni", "N", "N", "N", "N", "N", "N", "N", "N", "Ga", "Ga", "Ga", "Ga", "Ga", "Ga", "Ga", "Ga", "N", "N", "N", "N", "N", "N", "N", "N", "Ga", "Ga", "Ga", "Ga", "Ga", "Ga", "Ga", "Ga", "N", "N", "N", "N", "N", "N", "N", "N", "Ga", "Ga", "Ga", "Ga", "Ga", "Ga", "Ga", "Ga", "N", "N", "N", "N", "N", "N", "N", "N", "Ga", "Ga", "Ga", "Ga", "Ga", "Ga", "Ga", "Ga", "N", "N", "N", "N", "N", "N", "N", "N", "Ga", "Ga", "Ga", "Ga", "Ga", "Ga", "Ga", "Ga", "N", "N", "N", "N", "N", "N", "N", "N", "Ga", "Ga", "Ga", "Ga", "Ga", "Ga", "Ga", "Ga", "N", "N", "N", "N", "N", "N", "N", "N", "Ga", "Ga", "Ga", "Ga", "Ga", "Ga", "Ga", "Ga", "N", "N", "N", "N", "N", "N", "N", "N", "Ga", "Ga", "Ga", "Ga", "Ga", "Ga", "Ga", "Ga", "N", "N", "N", "N", "N", "N", "N", "Ga", "Ga", "Ga", "Ga", "Ga", "Ga", "N", "Ga", "Ga", "V", "Ni", "V", "V", "Ga", "Ga", "Ni", "Ni", "Ni", "Ga", "Ni", "Ni", "Ni", "Ni", "Ni", "Ni", "Ni", "Ni", "V", "Ga", "V", "V", "Ga", "Ga", "V", "V", "V", "Ni", "Ni", "Ni", "Ga", "Ga", "Ga", "Ni", "Ni", "Ni", "V", "V", "V", "Ni", "Ni", "Ni", "Ga", "Ga", "Ga", "Ni", "Ni", "Ni", "V", "V", "V", "Ni", "Ni", "Ni", "Ga", "Ga", "Ga", "Ni", "Ni", "Ni"], "cartesian_positions_angstrom": [[-6.557, 0.516, -14.689], [-2.377, 0.377, -14.616], [-8.584, 4.612, -14.562], [-4.556, 4.569, -14.582], [-0.367, 1.779, -14.499], [-4.449, 1.778, -14.514], [-2.438, 3.302, -14.514], [-8.709, 1.813, -14.488], [-6.546, 3.205, -14.529], [-10.648, 3.341, -14.405], [-0.221, 4.494, -14.324], [-10.921, 0.613, -14.411], [-4.719, 3.199, -12.622], [-8.281, 3.258, -12.617], [-6.456, 4.943, -12.602], [-3.006, 4.971, -12.549], [-9.862, 5.205, -12.497], [-1.05, 2.923, -12.485], [-11.578, 2.502, -12.472], [-12.405, 0.263, -12.452], [-8.005, 2.775, -10.751], [-4.769, 2.769, -10.756], [-6.389, 5.486, -10.732], [-3.148, 5.493, -10.705], [-1.562, 2.791, -10.661], [-11.162, 2.776, -10.678], [-9.594, 5.505, -10.615], [-12.739, 0.019, -10.6], [-6.384, 1.848, -10.194], [-3.182, 1.847, -10.152], [-9.528, 1.84, -10.062], [-4.774, 4.588, -10.059], [-7.974, 4.577, -10.03], [-1.565, 4.605, -10.004], [-0.039, 1.834, -9.967], [-11.184, 4.62, -9.958], [-6.377, 1.838, -8.184], [-3.183, 1.839, -8.159], [-4.778, 4.61, -8.118], [-9.564, 1.84, -8.11], [-7.968, 4.604, -8.092], [-1.59, 4.608, -8.068], [-12.749, 1.846, -8.047], [-11.159, 4.593, -8.042], [-4.785, 2.753, -7.508], [-6.37, 0.018, -7.482], [-7.95, 2.753, -7.479], [-3.193, 0.016, -7.467], [-1.615, 2.761, -7.45], [-9.552, 0.004, -7.444], [-11.145, 2.751, -7.425], [-0.003, -0.001, -7.416], [-9.559, 0.002, -5.502], [-11.154, 2.758, -5.489], [-6.374, 0.004, -5.526], [-7.964, 2.758, -5.523], [-3.192, 0.004, -5.516], [-4.784, 2.76, -5.54], [0.001, -0.002, -5.483], [-1.601, 2.76, -5.504], [-11.153, 4.604, -4.859], [-0.003, 1.844, -4.86], [-7.961, 4.6, -4.873], [-9.554, 1.842, -4.862], [-4.784, 4.599, -4.879], [-6.37, 1.841, -4.874], [-1.602, 4.603, -4.864], [-3.197, 1.842, -4.87], [-11.16, 4.602, -2.917], [0.0, 1.841, -2.917], [-7.971, 4.602, -2.917], [-9.565, 1.841, -2.917], [-4.783, 4.602, -2.917], [-6.377, 1.841, -2.917], [-1.594, 4.602, -2.917], [-3.188, 1.841, -2.917], [-9.565, 0.0, -2.277], [-11.16, 2.761, -2.277], [-6.377, 0.0, -2.277], [-7.971, 2.761, -2.277], [-3.188, 0.0, -2.277], [-4.783, 2.761, -2.277], [0.0, 0.0, -2.277], [-1.594, 2.761, -2.277], [-9.565, 0.0, -0.32], [-11.16, 2.761, -0.32], [-6.377, 0.0, -0.32], [-7.971, 2.761, -0.32], [-3.188, 0.0, -0.32], [-4.783, 2.761, -0.32], [0.0, 0.0, -0.32], [-1.594, 2.761, -0.32], [-11.16, 4.602, 0.32], [0.0, 1.841, 0.32], [-7.971, 4.602, 0.32], [-9.565, 1.841, 0.32], [-4.783, 4.602, 0.32], [-6.377, 1.841, 0.32], [-1.594, 4.602, 0.32], [-3.188, 1.841, 0.32], [-11.16, 4.602, 2.277], [0.0, 1.841, 2.277], [-7.971, 4.602, 2.277], [-9.565, 1.841, 2.277], [-4.783, 4.602, 2.277], [-6.377, 1.841, 2.277], [-1.594, 4.602, 2.277], [-3.188, 1.841, 2.277], [-9.565, 0.0, 2.917], [-11.16, 2.761, 2.917], [-6.377, 0.0, 2.917], [-7.971, 2.761, 2.917], [-3.188, 0.0, 2.917], [-4.783, 2.761, 2.917], [0.0, 0.0, 2.917], [-1.594, 2.761, 2.917], [-9.563, 0.004, 4.883], [-11.152, 2.76, 4.874], [-6.382, 0.004, 4.883], [-7.972, 2.766, 4.882], [-3.192, -0.005, 4.866], [-4.793, 2.76, 4.874], [0.003, -0.005, 4.866], [-1.595, 2.755, 4.868], [-11.157, 4.6, 5.507], [0.006, 1.836, 5.49], [-7.972, 4.602, 5.526], [-9.56, 1.845, 5.521], [-4.787, 4.601, 5.506], [-6.383, 1.845, 5.521], [-1.594, 4.601, 5.488], [-3.196, 1.838, 5.488], [-1.595, 4.602, 7.436], [-3.197, 1.83, 7.438], [-12.746, 1.828, 7.439], [-4.79, 4.599, 7.466], [-11.156, 4.599, 7.466], [-6.388, 1.853, 7.495], [-9.561, 1.852, 7.495], [-7.975, 4.604, 7.501], [-7.975, 2.77, 8.147], [-1.594, 2.753, 8.028], [-3.187, 5.514, 8.073], [-0.004, 5.514, 8.081], [-4.771, 2.759, 8.093], [-11.175, 2.76, 8.098], [-6.372, 0.009, 8.108], [-9.577, 0.009, 8.112], [-1.598, 2.734, 9.953], [-3.182, 5.495, 10.027], [-0.012, 5.496, 10.037], [-6.367, 0.018, 10.062], [-9.587, 0.017, 10.068], [-4.748, 2.749, 10.063], [-11.201, 2.751, 10.065], [-0.064, 1.808, 10.698], [-3.129, 1.803, 10.688], [-1.599, 4.539, 10.702], [-4.783, 4.593, 10.723], [-11.166, 4.59, 10.738], [-7.975, 4.663, 10.736], [-7.977, 2.777, 10.192], [-6.329, 1.844, 10.79], [-9.625, 1.844, 10.796], [-7.983, 3.072, 12.97], [-1.596, 1.753, 12.933], [-12.211, 3.07, 13.088], [-3.765, 3.063, 13.061], [-12.237, 0.326, 13.105], [-3.748, 0.326, 13.077], [-10.151, 4.366, 13.096], [-5.803, 4.372, 13.061], [-1.59, 4.357, 13.125], [-7.997, 0.296, 13.143], [-10.057, 1.793, 13.194], [-5.901, 1.785, 13.178], [-8.152, 1.753, 15.132], [-8.191, 4.399, 15.119], [-12.364, 1.724, 15.133], [-12.446, 4.428, 15.126], [-3.977, 1.736, 15.096], [-3.856, 4.423, 15.106], [-1.715, 0.33, 15.034], [-1.748, 3.026, 15.118], [-5.968, 0.3, 15.11], [-10.207, 0.309, 15.141], [-6.019, 3.113, 15.18], [-10.258, 3.092, 15.227], [-12.174, 3.078, 17.183], [-3.662, 3.072, 17.142], [-7.913, 3.079, 17.206], [-9.958, 1.68, 17.248], [-1.445, 1.659, 17.141], [-5.712, 1.675, 17.178], [-7.881, 0.319, 17.161], [-12.114, 0.307, 17.163], [-3.617, 0.326, 17.108], [-5.699, 4.49, 17.194], [-9.953, 4.468, 17.261], [-1.468, 4.484, 17.117], [-1.738, 0.308, 19.172], [-5.99, 0.323, 19.217], [-10.229, 0.308, 19.281], [-12.331, 4.44, 19.195], [-3.839, 4.453, 19.146], [-8.122, 4.477, 19.257], [-10.236, 3.061, 19.299], [-1.7, 3.077, 19.151], [-5.988, 3.081, 19.206], [-8.118, 1.697, 19.271], [-12.352, 1.695, 19.21], [-3.844, 1.708, 19.177], [-4.09, 3.097, 21.222], [-8.324, 3.134, 21.352], [-12.533, 3.074, 21.285], [-2.004, 1.714, 21.168], [-6.293, 1.707, 21.241], [-10.537, 1.608, 21.324], [-12.636, 0.278, 21.204], [-4.072, 0.295, 21.19], [-8.358, 0.353, 21.369], [-10.512, 4.487, 21.322], [-2.029, 4.408, 21.206], [-6.297, 4.479, 21.238]]}, "structure_relaxed_in_r2scan": {"lattice_angstrom": [[0.0, 5.523, 0.0], [-12.754, 0.0, 0.0], [2.753, 1.181, 37.853]], "species": ["Ni", "Ni", "V", "V", "Ga", "Ga", "Ni", "Ga", "Ni", "Ni", "V", "Ni", "Ni", "Ni", "Ga", "Ga", "Ga", "Ni", "V", "Ni", "N", "N", "N", "N", "N", "N", "N", "N", "Ga", "Ga", "Ga", "Ga", "Ga", "Ga", "Ga", "Ga", "N", "N", "N", "N", "N", "N", "N", "N", "Ga", "Ga", "Ga", "Ga", "Ga", "Ga", "Ga", "Ga", "N", "N", "N", "N", "N", "N", "N", "N", "Ga", "Ga", "Ga", "Ga", "Ga", "Ga", "Ga", "Ga", "N", "N", "N", "N", "N", "N", "N", "N", "Ga", "Ga", "Ga", "Ga", "Ga", "Ga", "Ga", "Ga", "N", "N", "N", "N", "N", "N", "N", "N", "Ga", "Ga", "Ga", "Ga", "Ga", "Ga", "Ga", "Ga", "N", "N", "N", "N", "N", "N", "N", "N", "Ga", "Ga", "Ga", "Ga", "Ga", "Ga", "Ga", "Ga", "N", "N", "N", "N", "N", "N", "N", "N", "Ga", "Ga", "Ga", "Ga", "Ga", "Ga", "Ga", "Ga", "N", "N", "N", "N", "N", "N", "N", "N", "Ga", "Ga", "Ga", "Ga", "Ga", "Ga", "Ga", "Ga", "N", "N", "N", "N", "N", "N", "N", "Ga", "Ga", "Ga", "Ga", "Ga", "Ga", "N", "Ga", "Ga", "V", "Ni", "V", "V", "Ga", "Ga", "Ni", "Ni", "Ni", "Ga", "Ni", "Ni", "Ni", "Ni", "Ni", "Ni", "Ni", "Ni", "V", "Ga", "V", "V", "Ga", "Ga", "V", "V", "V", "Ni", "Ni", "Ni", "Ga", "Ga", "Ga", "Ni", "Ni", "Ni", "V", "V", "V", "Ni", "Ni", "Ni", "Ga", "Ga", "Ga", "Ni", "Ni", "Ni", "V", "V", "V", "Ni", "Ni", "Ni", "Ga", "Ga", "Ga", "Ni", "Ni", "Ni"], "cartesian_positions_angstrom": [[-6.558, 0.473, -14.661], [-2.388, 0.394, -14.603], [-8.633, 4.62, -14.576], [-4.542, 4.588, -14.573], [-0.362, 1.769, -14.499], [-4.477, 1.798, -14.542], [-2.435, 3.352, -14.496], [-8.68, 1.823, -14.534], [-6.566, 3.3, -14.509], [-10.673, 3.329, -14.422], [-0.223, 4.489, -14.335], [-10.871, 0.654, -14.401], [-4.674, 3.183, -12.64], [-8.42, 3.232, -12.636], [-6.454, 4.892, -12.58], [-2.954, 4.955, -12.534], [-9.931, 5.191, -12.484], [-1.01, 2.954, -12.502], [-11.576, 2.496, -12.464], [-12.444, 0.278, -12.47], [-8.014, 2.777, -10.757], [-4.767, 2.776, -10.758], [-6.397, 5.479, -10.74], [-3.146, 5.495, -10.705], [-1.551, 2.799, -10.667], [-11.174, 2.772, -10.671], [-9.604, 5.505, -10.611], [-12.738, 0.027, -10.593], [-6.389, 1.855, -10.216], [-3.173, 1.856, -10.164], [-9.533, 1.841, -10.063], [-4.774, 4.591, -10.064], [-7.986, 4.575, -10.033], [-1.558, 4.609, -9.997], [-0.049, 1.832, -9.96], [-11.194, 4.622, -9.95], [-6.38, 1.836, -8.191], [-3.183, 1.839, -8.16], [-4.78, 4.608, -8.119], [-9.567, 1.838, -8.103], [-7.97, 4.601, -8.092], [-1.591, 4.607, -8.058], [-12.75, 1.844, -8.032], [-11.162, 4.59, -8.031], [-4.788, 2.749, -7.516], [-6.372, 0.015, -7.488], [-7.952, 2.75, -7.482], [-3.195, 0.015, -7.47], [-1.617, 2.76, -7.446], [-9.554, 0.0, -7.443], [-11.146, 2.749, -7.418], [-0.005, -0.003, -7.41], [-9.56, -0.0, -5.499], [-11.153, 2.756, -5.482], [-6.374, 0.004, -5.527], [-7.964, 2.757, -5.523], [-3.193, 0.004, -5.515], [-4.785, 2.759, -5.543], [-0.001, -0.002, -5.476], [-1.603, 2.759, -5.499], [-11.154, 4.602, -4.858], [-0.005, 1.844, -4.859], [-7.961, 4.6, -4.875], [-9.553, 1.84, -4.862], [-4.786, 4.598, -4.881], [-6.371, 1.841, -4.875], [-1.604, 4.602, -4.864], [-3.2, 1.842, -4.87], [-11.16, 4.602, -2.917], [0.0, 1.841, -2.917], [-7.971, 4.602, -2.917], [-9.565, 1.841, -2.917], [-4.783, 4.602, -2.917], [-6.377, 1.841, -2.917], [-1.594, 4.602, -2.917], [-3.188, 1.841, -2.917], [-9.565, 0.0, -2.277], [-11.16, 2.761, -2.277], [-6.377, 0.0, -2.277], [-7.971, 2.761, -2.277], [-3.188, 0.0, -2.277], [-4.783, 2.761, -2.277], [0.0, 0.0, -2.277], [-1.594, 2.761, -2.277], [-9.565, 0.0, -0.32], [-11.16, 2.761, -0.32], [-6.377, 0.0, -0.32], [-7.971, 2.761, -0.32], [-3.188, 0.0, -0.32], [-4.783, 2.761, -0.32], [0.0, 0.0, -0.32], [-1.594, 2.761, -0.32], [-11.16, 4.602, 0.32], [0.0, 1.841, 0.32], [-7.971, 4.602, 0.32], [-9.565, 1.841, 0.32], [-4.783, 4.602, 0.32], [-6.377, 1.841, 0.32], [-1.594, 4.602, 0.32], [-3.188, 1.841, 0.32], [-11.16, 4.602, 2.277], [0.0, 1.841, 2.277], [-7.971, 4.602, 2.277], [-9.565, 1.841, 2.277], [-4.783, 4.602, 2.277], [-6.377, 1.841, 2.277], [-1.594, 4.602, 2.277], [-3.188, 1.841, 2.277], [-9.565, 0.0, 2.917], [-11.16, 2.761, 2.917], [-6.377, 0.0, 2.917], [-7.971, 2.761, 2.917], [-3.188, 0.0, 2.917], [-4.783, 2.761, 2.917], [0.0, 0.0, 2.917], [-1.594, 2.761, 2.917], [-9.56, 0.005, 4.88], [-11.151, 2.761, 4.87], [-6.381, 0.005, 4.88], [-7.971, 2.766, 4.878], [-3.193, -0.006, 4.862], [-4.79, 2.761, 4.871], [0.006, -0.006, 4.862], [-1.592, 2.756, 4.866], [-11.154, 4.602, 5.508], [0.008, 1.834, 5.49], [-7.971, 4.603, 5.525], [-9.559, 1.846, 5.521], [-4.787, 4.602, 5.507], [-6.382, 1.846, 5.521], [-1.593, 4.604, 5.488], [-3.194, 1.835, 5.488], [-1.591, 4.603, 7.432], [-3.195, 1.826, 7.43], [-12.742, 1.825, 7.433], [-4.787, 4.602, 7.461], [-11.152, 4.6, 7.462], [-6.382, 1.855, 7.488], [-9.556, 1.855, 7.488], [-7.97, 4.606, 7.493], [-7.97, 2.772, 8.149], [-1.591, 2.749, 8.025], [-3.184, 5.512, 8.083], [0.001, 5.512, 8.088], [-4.764, 2.761, 8.094], [-11.174, 2.76, 8.099], [-6.37, 0.011, 8.115], [-9.571, 0.011, 8.113], [-1.59, 2.734, 9.938], [-3.18, 5.486, 10.034], [0.002, 5.487, 10.042], [-6.368, 0.028, 10.064], [-9.574, 0.028, 10.062], [-4.737, 2.748, 10.052], [-11.198, 2.747, 10.059], [-0.06, 1.801, 10.703], [-3.122, 1.796, 10.686], [-1.591, 4.527, 10.71], [-4.791, 4.589, 10.733], [-11.143, 4.585, 10.735], [-7.972, 4.655, 10.742], [-7.969, 2.779, 10.169], [-6.321, 1.862, 10.792], [-9.613, 1.858, 10.799], [-7.96, 3.055, 13.022], [-1.566, 1.82, 12.871], [-12.201, 3.071, 13.122], [-3.734, 3.058, 13.083], [-12.217, 0.322, 13.106], [-3.727, 0.32, 13.088], [-10.115, 4.343, 13.053], [-5.766, 4.326, 13.041], [-1.572, 4.379, 13.126], [-7.969, 0.305, 13.136], [-10.042, 1.781, 13.187], [-5.852, 1.764, 13.17], [-8.163, 1.732, 15.167], [-8.172, 4.433, 15.116], [-12.331, 1.722, 15.135], [-12.458, 4.439, 15.143], [-3.98, 1.742, 15.105], [-3.842, 4.405, 15.118], [-1.693, 0.333, 15.053], [-1.739, 3.011, 15.114], [-5.954, 0.293, 15.124], [-10.198, 0.304, 15.151], [-6.029, 3.108, 15.184], [-10.245, 3.105, 15.216], [-12.206, 3.075, 17.188], [-3.7, 3.068, 17.153], [-7.952, 3.081, 17.221], [-9.98, 1.661, 17.237], [-1.476, 1.659, 17.168], [-5.744, 1.652, 17.188], [-7.897, 0.31, 17.191], [-12.139, 0.311, 17.184], [-3.636, 0.323, 17.125], [-5.718, 4.496, 17.207], [-9.988, 4.485, 17.262], [-1.495, 4.49, 17.128], [-1.751, 0.306, 19.198], [-6.005, 0.32, 19.232], [-10.243, 0.31, 19.297], [-12.354, 4.416, 19.207], [-3.873, 4.437, 19.172], [-8.14, 4.468, 19.28], [-10.248, 3.058, 19.293], [-1.738, 3.081, 19.189], [-6.004, 3.079, 19.226], [-8.136, 1.709, 19.28], [-12.378, 1.716, 19.23], [-3.865, 1.716, 19.197], [-4.053, 3.089, 21.262], [-8.322, 3.135, 21.372], [-12.54, 3.074, 21.302], [-2.0, 1.686, 21.213], [-6.306, 1.699, 21.25], [-10.553, 1.625, 21.343], [-12.62, 0.277, 21.223], [-4.084, 0.292, 21.208], [-8.376, 0.364, 21.391], [-10.508, 4.452, 21.339], [-2.001, 4.436, 21.256], [-6.311, 4.495, 21.261]]}}], "notes_on_the_results": {"notes": ["the search could add or remove atoms at the chemical potentials given, as if from a reservoir, and the interface energy includes what that gained; had the two crystals been their only source, with pure elements left over, the same cells would give 1.74 J/m², or less if those elements reacted in turn"]}, "run_times": ["structure search with the learned potential PET-MAD, 2 runs (187 to 224 atoms): 572 to 839 s each on 16 vCPUs (AMD EPYC, Intel Xeon).", "r²SCAN relaxation in our DFT code (224 atoms): 528 s on 16 vCPUs (Intel Xeon).", "r²SCAN single point in our DFT code (224 atoms): 376 s on 60 vCPUs (AMD EPYC)."]}